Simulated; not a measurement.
{"formula": "Ba3Sr4Ag", "space_group": "P4/mmm", "property": "magnetic ground state among collinear orders", "method": {"name": "r²SCAN", "program": "dft", "known_error": "On metals with no moment on V to Ni or in an f shell in our tests, it told rightly whether a magnet has a net moment or is an antiferromagnet in 4 of 7, gave moments to 7 of 18 that have no magnetic order, and made weak magnets' moments several times too large. Its competing phases and elements may have used any of our builds. Put on one zero, their energies agreed within 0.13 meV per atom in nine of ten, but about one magnetic run in fifty ended in another state."}, "notes": ["The moments are spins alone, and a site's is that within a sphere whose radius is about 0.4 of its atom's shortest bond.", "A label such as Sr2 counts that element's sites, in the structure's order."], "caution": "Some of these results are doubtful; see the notes after them.", "structure": {"cell": {"a": 4.082, "c": 25.141}, "sites": [["Ba", "1a", 0, 0, 0], ["Ba", "2g", 0, 0, 0.2815], ["Sr", "2h", 0.5, 0.5, 0.1411], ["Sr", "2h", 0.5, 0.5, 0.4252], ["Ag", "1b", 0, 0, 0.5]], "relaxed_in": "r²SCAN", "starting_structure": "a calculated one from the Alexandria database"}, "values": {"magnetic_order": "antiferromagnetic", "kind_of_order_is_decided_in_this_method": true, "net_moment_μB_per_formula_unit": 0.0, "site_moments_μB": {"Sr2": [0.05, -0.05], "Ag": [0.06, -0.06]}}, "ground_state": {"method": "r²SCAN", "program": "dft", "energy_above_hull_meV_per_atom": 25}, "notes_on_the_results": {"notes": ["By their coarse meshes of k-points, the list's energies can be several meV off.", "Only some starts reach its moments, and DFT often gives such a metal moments that the real one lacks, so this one's may not be real.", "This is the lowest state found from eight collinear starts. The list's distances and energies, per Ag, are from rougher runs with fewer k-points, on the structure relaxed from parallel spins. With the two compared states relaxed and with the full k-points, this state lies 102 meV per Ag below parallel spins. The list leaves out the state without moments, which lies at +194."]}}